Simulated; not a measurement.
{"series": "addition to dangling bonds, as the cover of the other sites changes (reaction: SiCl₂(g) → SiCl₂*; crystal: Si; face: (001)-2×1 with rebonded SB steps; at the two atoms of the upper terrace's last dimer (bare Si and bare Si))", "what_changes": "the cover of the other sites", "about": "These values are gathered from the members' own records, and the series may have further members that aren't given here. A pair of members is compared in the methods that have both. The methods disagree on it if two put it in opposite orders, each by more than any stated margin, and it's otherwise too close to tell if one is within that margin. Signs are counted likewise. A percentage is null where the mean size is within the margin. Agreement between methods doesn't show that they're right.", "quantities": [{"quantity": "the largest rise on the whole way from the reactants to the products, any desorption included, in eV", "methods_and_checks": [{"for": ["H"], "about": "Plane-wave PAW DFT on slabs in the DFT code, with no zero-point terms. A learned potential proposed the structures, r²SCAN+rVV10 converged them, and any other method is a single point on those. This sort of step missed our check against measurements. Against the measured activation energy of acetylene's sticking on Si(001), with zero-point terms added and the lowest of our mechanisms, r²SCAN+rVV10 was 0.50 eV too low (311% of its size). On the same structures the error was 0.48 eV (302%) in HSE06-D3(BJ), 0.41 eV (255%) in rev-vdW-DF2, 0.01 eV (6%) in RPBE. An apparent activation energy of sticking is only a rough measure of the saddle's energy from the gas. RPBE has no dispersion term, so can put a state that dispersion binds, as it does a large adsorbed molecule, far too high. The methods' agreement is therefore also counted without it. A value “on a cluster” is a hybrid's on the slab, corrected to the named method on a cluster that is cut from it, and so isn't independent of that hybrid's."}, {"for": ["none"], "about": "Plane-wave PAW DFT on slabs in the DFT code, with no zero-point terms. A learned potential proposed the structures, r²SCAN+rVV10 converged them, and any other method is a single point on those. This sort of step missed our check against measurements. Against the measured activation energy of acetylene's sticking on Si(001), with zero-point terms added and the lowest of our mechanisms, r²SCAN+rVV10 was 0.50 eV too low (311% of its size). On the same structures the error was 0.48 eV (302%) in HSE06-D3(BJ), 0.41 eV (255%) in rev-vdW-DF2, 0.01 eV (6%) in RPBE. An apparent activation energy of sticking is only a rough measure of the saddle's energy from the gas. RPBE has no dispersion term, so can put a state that dispersion binds, as it does a large adsorbed molecule, far too high. The methods' agreement is therefore also counted without it."}], "members": [{"member": "H", "note": "No saddle was found.", "r²SCAN+rVV10": 0.0}, {"member": "none", "note": "No saddle was found. Its own record lists a doubt.", "r²SCAN+rVV10": 0.0}]}, {"quantity": "the reaction energy, in eV", "methods_and_checks": [{"for": ["H"], "about": "Plane-wave PAW DFT on slabs in the DFT code, with no zero-point terms. A learned potential proposed the structures, r²SCAN+rVV10 converged them, and any other method is a single point on those. This sort of step missed our check against measurements. Against the measured activation energy of acetylene's sticking on Si(001), with zero-point terms added and the lowest of our mechanisms, r²SCAN+rVV10 was 0.50 eV too low (311% of its size). On the same structures the error was 0.48 eV (302%) in HSE06-D3(BJ), 0.41 eV (255%) in rev-vdW-DF2, 0.01 eV (6%) in RPBE. An apparent activation energy of sticking is only a rough measure of the saddle's energy from the gas. RPBE has no dispersion term, so can put a state that dispersion binds, as it does a large adsorbed molecule, far too high. The methods' agreement is therefore also counted without it. A value “on a cluster” is a hybrid's on the slab, corrected to the named method on a cluster that is cut from it, and so isn't independent of that hybrid's."}, {"for": ["none"], "about": "Plane-wave PAW DFT on slabs in the DFT code, with no zero-point terms. A learned potential proposed the structures, r²SCAN+rVV10 converged them, and any other method is a single point on those. This sort of step missed our check against measurements. Against the measured activation energy of acetylene's sticking on Si(001), with zero-point terms added and the lowest of our mechanisms, r²SCAN+rVV10 was 0.50 eV too low (311% of its size). On the same structures the error was 0.48 eV (302%) in HSE06-D3(BJ), 0.41 eV (255%) in rev-vdW-DF2, 0.01 eV (6%) in RPBE. An apparent activation energy of sticking is only a rough measure of the saddle's energy from the gas. RPBE has no dispersion term, so can put a state that dispersion binds, as it does a large adsorbed molecule, far too high. The methods' agreement is therefore also counted without it."}], "members": [{"member": "H", "r²SCAN+rVV10": -2.83, "CCSD(T) on a cluster": -2.56, "HSE06-D3(BJ)": -2.85, "rev-vdW-DF2": -2.41, "RPBE": -2.03, "ωB97M-V on a cluster": -2.54}, {"member": "none", "note": "Its own record lists a doubt.", "r²SCAN+rVV10": -2.68, "HSE06-D3(BJ)": -2.73, "rev-vdW-DF2": -2.24, "RPBE": -1.87}], "agreement": {"margin": 0.03, "all methods but CCSD(T) on a cluster and RPBE and ωB97M-V on a cluster": {"on_each_member's_sign": {"agree": 2, "disagree": 0}, "on_each_pair's_order": {"agree": 1, "disagree": 0}}, "all methods": {"on_each_member's_sign": {"agree": 2, "disagree": 0}, "on_each_pair's_order": {"agree": 1, "disagree": 0}}, "HSE06-D3(BJ) against r²SCAN+rVV10": {"on_each_member's_sign": {"agree": 2, "disagree": 0}, "on_each_pair's_order": {"agree": 1, "disagree": 0}, "mean_difference": -0.035, "mean_absolute_difference_as_percent_of_the_mean_size": 1.3, "mean_absolute_difference_in_changes_between_members_as_percent_of_their_mean_size": 20.0}, "rev-vdW-DF2 against r²SCAN+rVV10": {"on_each_member's_sign": {"agree": 2, "disagree": 0}, "on_each_pair's_order": {"agree": 1, "disagree": 0}, "mean_difference": 0.43, "mean_absolute_difference_as_percent_of_the_mean_size": 15.6, "mean_absolute_difference_in_changes_between_members_as_percent_of_their_mean_size": 13.3}, "RPBE against r²SCAN+rVV10": {"on_each_member's_sign": {"agree": 2, "disagree": 0}, "on_each_pair's_order": {"agree": 1, "disagree": 0}, "mean_difference": 0.805, "mean_absolute_difference_as_percent_of_the_mean_size": 29.2, "mean_absolute_difference_in_changes_between_members_as_percent_of_their_mean_size": 6.7}}}]}